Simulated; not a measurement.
{"material": "amorphous SiO₂/largely crystalline HfO₂ with an oxide layer of 50% Tb and 50% Tm", "family": "dipole layers between amorphous silica and largely crystalline hafnia", "design": {"dopant": "Tb", "codopant": "Tm", "share": 50}, "added_cations_1e14_per_cm2": {"Tb": 3.63, "Tm": 3.63}, "method": "Learned potentials made this structure. NEP89 quenched the two films, and PET-MAD relaxed them, and then, with every mass set to 25 u, melted the middle of the stack at 5000 K, held it at 3200 K for 4.5 ps, cooled it to 1400 K in 9 ps and then to 100 K, and relaxed it. r²SCAN in our DFT code at 500 eV (PAW, Γ point, dipole correction) then relaxed it for up to 12 steps, towards 0.12 eV/Å. Atoms tagged 0 stayed where the potentials put them, and those tagged 2 moved as one body. The undoped stacks' and crystalline oxides' values were calculated beforehand in our DFT code, with the same PAW files. A threshold shift is the vacuum step of a blank, which is the same stack with a layer of HfO₂, less this stack's. The learned potential is poor for open 4f shells, so it melted Y in place of Tb, and only the DFT relaxation tells the two apart. There Tb is trivalent, with its 4f electrons held in the core, so their levels are left out of the gap. The learned potential is poor for open 4f shells, so it melted Lu in place of Tm, and only the DFT relaxation tells the two apart. There Tm is trivalent, with its 4f electrons held in the core, so their levels are left out of the gap.", "check_against_measurements": "This method missed its check: for six elements, differences between mean shifts were 0.32 V off, where 0.25 was allowed and predicting no change gives 0.44. That supports a large change's direction, and not its size. The other quantities are unchecked. No measured shift was compared for Tb. No measured shift was compared for Tm.", "limits": "There is no silicon channel, gate metal or fixed charge, and the layer was put at the interface by hand. The potentials have no explicit long-range electrostatics. PET-MAD's energies favour large dipoles more than r²SCAN's do, so it probably exaggerates differences between layers. The slab's free faces can set its gap. The melt's height is fixed by an assumed volume for each oxide, which the added thickness mostly repeats.", "note": "This is one small glass. Its step scatters from glass to glass by 0.6 to 1.2 V, depending on the layer, so only the mean of many is a prediction. A state's shares are as our DFT code divides it among the atoms, and another division would give other shares.", "caution": "Some of these results are doubtful; see the notes after them.", "zero_of_the_shifts": "The blank only adds HfO₂ to HfO₂, which should shift nothing, yet its vacuum step lies 0.26 ± 0.05 V from that of the stack with no layer, for an unknown cause. So the zero of these shifts is unsure by about that much, and those from the blank were mostly more negative than the measured ones.", "threshold_shift_of_all_cells_V": {"mean": -0.295, "standard_error": 0.077, "cells": 128, "mean_from_the_stack_with_no_layer": -0.03}, "r2SCAN": {"vacuum_step_hafnia_less_silica_eV": -0.617, "slab_gap_eV": 4.044, "highest_filled_state_shares": {"O": 0.94, "Si": 0.0, "Hf": 0.03, "Tm": 0.0, "Tb": 0.03}, "lowest_empty_state_shares": {"O": 0.47, "Si": 0.01, "Hf": 0.5, "Tm": 0.01, "Tb": 0.02}, "threshold_shift_V": -0.903, "largest_force_left_eV_per_angstrom": 0.078, "dopants": {"Tb": {"effective_coordination_number": 5.32, "oxygen_bond_angstrom": 2.254, "share_of_its_oxygens_on_Si": 0.39, "share_of_its_oxygens_on_Hf": 0.61}, "Tm": {"effective_coordination_number": 5.01, "oxygen_bond_angstrom": 2.193, "share_of_its_oxygens_on_Si": 0.47, "share_of_its_oxygens_on_Hf": 0.71}}, "Si_O_Si_bridges": 41, "oxygens_on_one_Si": 14, "O_O_bonds": 0}, "structure_from_the_learned_potentials": {"cell_angstrom": [10.5, 10.5, 29.0], "elements": "O Si O Si O O O Si O O Si Si O O Si Si O Si O Si O O O O O O Si O O Si Si O Si O O O O O O O O O Si O Si Si Si Si O O O O O O O O Si Si O O O O Si Si O O Si O O O O Si O O Hf O Hf O O O O O O O Hf Hf O Hf O O O O O O O O O O O Hf O Hf O O O Hf Hf O Hf O Hf O O O O Hf O O O O O Hf Hf Hf O Hf O Hf O O O O O Hf Hf O Hf Hf Hf O Hf O Hf O O O O Tm Tm O O O Tb O O Tm O Tb Tm O Tb O Tb O", "tags": "10011010111001110001011000111001110010000001100101111000100010110011111012112111111111122212211122222221211122212221212122211111222121122221112211111111111111111111", "positions_angstrom": [[6.253, 0.506, 11.321], [8.084, 5.656, 6.473], [2.458, 1.23, 7.67], [3.155, 9.339, 12.11], [4.155, 6.376, 9.878], [4.621, 7.228, 5.378], [2.177, 2.847, 9.805], [8.967, 0.831, 7.058], [3.676, 2.421, 14.393], [6.584, 8.695, 10.669], [1.35, 2.074, 10.985], [7.81, 8.662, 6.675], [7.625, 8.585, 8.308], [8.347, 6.883, 10.302], [3.222, 6.52, 11.222], [7.975, 8.381, 9.866], [8.011, 5.58, 8.102], [2.859, 3.557, 5.64], [8.404, 7.239, 6.146], [0.132, 4.918, 16.861], [5.014, 1.647, 7.116], [3.56, 10.338, 13.448], [3.668, 7.544, 15.744], [6.356, 9.006, 6.043], [0.539, 3.223, 7.838], [4.599, 8.04, 7.842], [6.518, 2.122, 11.04], [9.287, 4.449, 10.098], [8.549, 1.841, 16.166], [5.016, 5.669, 5.792], [3.93, 6.607, 8.268], [3.447, 0.712, 16.657], [1.244, 7.368, 9.101], [0.15, 2.921, 11.64], [9.648, 1.973, 6.109], [4.716, 5.544, 7.37], [0.733, 0.712, 10.402], [10.43, 6.488, 8.826], [6.643, 5.344, 5.708], [5.637, 10.237, 8.632], [2.336, 6.854, 8.026], [2.965, 3.714, 7.252], [6.07, 1.26, 8.263], [8.147, 2.236, 10.96], [5.557, 9.921, 10.283], [10.417, 3.417, 6.319], [4.815, 8.59, 6.312], [2.705, 1.318, 13.646], [9.85, 0.458, 8.352], [9.246, 9.334, 10.348], [6.298, 2.816, 15.673], [2.427, 1.768, 12.136], [1.762, 7.004, 10.604], [3.967, 4.629, 5.046], [7.546, 1.38, 7.616], [0.984, 8.976, 8.918], [6.982, 1.377, 16.083], [3.644, 0.997, 6.528], [3.87, 9.921, 6.097], [9.304, 4.615, 6.089], [3.174, 5.295, 12.224], [1.226, 3.705, 5.337], [9.047, 5.804, 9.317], [9.149, 3.449, 11.356], [8.76, 9.914, 6.27], [3.258, 1.998, 5.281], [10.486, 10.106, 9.531], [5.832, 3.046, 12.101], [5.935, 2.264, 9.515], [8.505, 4.169, 12.635], [3.615, 7.765, 12.296], [2.073, 2.758, 8.204], [1.524, 4.547, 16.084], [3.252, 9.142, 22.133], [5.569, 6.671, 15.835], [9.445, 5.093, 15.753], [1.5, 8.028, 22.418], [6.974, 5.335, 14.878], [3.152, 8.548, 18.465], [6.952, 3.524, 18.732], [0.55, 0.283, 19.392], [9.361, 9.856, 14.139], [5.669, 8.478, 17.12], [9.984, 3.837, 17.894], [3.332, 3.824, 19.655], [2.369, 0.059, 18.32], [0.186, 6.342, 17.715], [10.25, 0.115, 23.521], [8.499, 4.212, 23.947], [4.998, 4.212, 23.954], [3.553, 3.318, 17.812], [8.502, 1.406, 23.896], [1.502, 9.466, 23.945], [1.557, 2.875, 20.236], [5.034, 7.925, 20.291], [8.631, 5.393, 19.932], [10.249, 9.142, 22.132], [8.499, 9.464, 23.947], [4.999, 6.655, 23.897], [3.251, 5.362, 23.523], [10.247, 1.365, 21.936], [3.252, 0.111, 23.524], [1.497, 6.656, 23.89], [1.252, 9.703, 16.922], [1.496, 1.408, 23.893], [0.036, 2.269, 19.14], [10.258, 6.508, 19.814], [1.254, 7.795, 14.758], [6.75, 0.113, 23.523], [3.252, 3.892, 22.132], [8.498, 2.777, 22.421], [9.091, 9.872, 17.46], [6.746, 3.893, 22.134], [3.252, 1.365, 21.941], [5.0, 9.463, 23.95], [8.885, 5.674, 13.82], [6.744, 6.616, 21.941], [1.371, 7.815, 20.329], [6.747, 9.144, 22.131], [4.608, 5.424, 19.714], [10.25, 6.614, 21.937], [8.498, 8.028, 22.421], [6.748, 5.361, 23.525], [2.646, 2.549, 16.263], [6.628, 5.874, 17.591], [9.079, 9.981, 19.317], [9.04, 8.078, 20.028], [5.384, 9.266, 18.883], [1.503, 4.214, 23.947], [3.251, 6.615, 21.939], [5.003, 1.406, 23.899], [8.648, 1.653, 19.669], [8.501, 6.653, 23.891], [3.189, 7.014, 19.894], [6.686, 5.314, 19.503], [10.251, 3.89, 22.132], [5.0, 8.025, 22.422], [1.502, 2.776, 22.42], [10.251, 5.362, 23.52], [1.997, 5.436, 19.483], [6.469, 1.646, 19.464], [4.991, 2.775, 20.329], [4.999, 2.775, 22.424], [6.748, 1.367, 21.939], [6.348, 1.017, 17.543], [6.0, 8.107, 14.499], [6.555, 0.252, 14.986], [5.464, 3.8, 14.008], [7.417, 9.305, 13.532], [1.591, 9.432, 12.037], [4.328, 5.206, 15.07], [0.25, 5.966, 13.297], [0.084, 8.29, 13.074], [4.032, 9.769, 10.783], [4.285, 0.351, 19.22], [7.72, 4.101, 16.689], [7.036, 10.121, 19.631], [2.405, 5.96, 14.176], [10.174, 0.326, 15.845], [8.458, 7.49, 13.171], [1.752, 7.719, 16.787], [1.471, 1.31, 14.696], [4.626, 9.63, 15.512], [1.17, 1.813, 17.483]]}, "structure_after_r2SCAN": {"cell_angstrom": [10.5, 10.5, 29.0], "elements": "O Si O Si O O O Si O O Si Si O O Si Si O Si O Si O O O O O O Si O O Si Si O Si O O O O O O O O O Si O Si Si Si Si O O O O O O O O Si Si O O O O Si Si O O Si O O O O Si O O Hf O Hf O O O O O O O Hf Hf O Hf O O O O O O O O O O O Hf O Hf O O O Hf Hf O Hf O Hf O O O O Hf O O O O O Hf Hf Hf O Hf O Hf O O O O O Hf Hf O Hf Hf Hf O Hf O Hf O O O O Tm Tm O O O Tb O O Tm O Tb Tm O Tb O Tb O", "tags": "10011010111001110001011000111001110010000001100101111000100010110011111012112111111111122212211122222221211122212221212122211111222121122221112211111111111111111111", "positions_angstrom": [[6.263, 0.509, 11.29], [8.084, 5.656, 6.473], [2.458, 1.23, 7.67], [3.175, 9.334, 12.067], [4.175, 6.386, 9.868], [4.621, 7.228, 5.378], [2.192, 2.883, 9.792], [8.967, 0.831, 7.058], [3.821, 2.452, 14.255], [6.619, 8.695, 10.674], [1.384, 2.082, 10.961], [7.81, 8.662, 6.675], [7.625, 8.585, 8.308], [8.354, 6.868, 10.295], [3.237, 6.503, 11.208], [7.997, 8.37, 9.861], [8.011, 5.58, 8.102], [2.859, 3.557, 5.64], [8.404, 7.239, 6.146], [0.247, 4.961, 16.744], [5.014, 1.647, 7.116], [3.616, 10.34, 13.37], [3.769, 7.527, 15.677], [6.356, 9.006, 6.043], [0.539, 3.223, 7.838], [4.599, 8.04, 7.842], [6.561, 2.113, 10.992], [9.307, 4.419, 10.063], [8.672, 1.828, 15.999], [5.016, 5.669, 5.792], [3.93, 6.607, 8.268], [3.666, 0.835, 16.539], [1.246, 7.367, 9.102], [0.18, 2.906, 11.634], [9.648, 1.973, 6.109], [4.716, 5.544, 7.37], [0.747, 0.739, 10.363], [10.43, 6.488, 8.826], [6.643, 5.344, 5.708], [5.637, 10.237, 8.632], [2.336, 6.854, 8.026], [2.965, 3.714, 7.252], [6.07, 1.26, 8.263], [8.194, 2.19, 10.92], [5.584, 9.906, 10.271], [10.417, 3.417, 6.319], [4.815, 8.59, 6.312], [2.823, 1.353, 13.563], [9.85, 0.458, 8.352], [9.26, 9.33, 10.342], [6.423, 2.809, 15.561], [2.507, 1.766, 12.053], [1.775, 6.991, 10.594], [3.967, 4.629, 5.046], [7.546, 1.38, 7.616], [0.984, 8.976, 8.918], [7.103, 1.365, 15.946], [3.644, 0.997, 6.528], [3.87, 9.921, 6.097], [9.304, 4.615, 6.089], [3.23, 5.27, 12.192], [1.226, 3.705, 5.337], [9.054, 5.79, 9.314], [9.179, 3.415, 11.323], [8.76, 9.914, 6.27], [3.258, 1.998, 5.281], [10.497, 10.113, 9.529], [5.88, 3.067, 12.015], [5.955, 2.284, 9.487], [8.535, 4.141, 12.594], [3.596, 7.751, 12.294], [2.073, 2.758, 8.204], [1.651, 4.604, 15.988], [3.436, 9.287, 21.963], [5.702, 6.686, 15.754], [9.572, 5.1, 15.625], [1.683, 8.173, 22.248], [7.089, 5.357, 14.794], [3.377, 8.708, 18.306], [7.161, 3.539, 18.605], [0.748, 0.367, 19.251], [9.457, 9.868, 14.042], [5.835, 8.475, 16.978], [10.105, 3.857, 17.753], [3.518, 3.97, 19.505], [2.589, 0.191, 18.181], [0.251, 6.388, 17.576], [10.434, 0.26, 23.351], [8.682, 4.357, 23.777], [5.181, 4.357, 23.785], [3.774, 3.435, 17.68], [8.685, 1.551, 23.726], [1.686, 9.611, 23.775], [1.742, 3.032, 20.081], [5.216, 8.081, 20.138], [8.8, 5.465, 19.829], [10.433, 9.287, 21.962], [8.682, 9.609, 23.777], [5.183, 6.8, 23.728], [3.435, 5.507, 23.353], [10.43, 1.51, 21.766], [3.436, 0.256, 23.354], [1.68, 6.801, 23.72], [1.489, 9.828, 16.77], [1.679, 1.553, 23.724], [0.227, 2.337, 19.026], [10.398, 6.604, 19.668], [1.348, 7.84, 14.713], [6.934, 0.258, 23.353], [3.436, 4.037, 21.962], [8.682, 2.922, 22.251], [9.319, 9.866, 17.338], [6.93, 4.038, 21.964], [3.435, 1.51, 21.771], [5.184, 9.608, 23.78], [8.981, 5.675, 13.731], [6.928, 6.761, 21.771], [1.55, 7.92, 20.147], [6.931, 9.289, 21.961], [4.801, 5.565, 19.6], [10.433, 6.759, 21.767], [8.682, 8.172, 22.251], [6.932, 5.506, 23.355], [2.854, 2.666, 16.152], [6.795, 5.876, 17.486], [9.27, 10.067, 19.182], [9.206, 8.17, 19.897], [5.587, 9.376, 18.703], [1.686, 4.359, 23.777], [3.435, 6.76, 21.77], [5.187, 1.551, 23.73], [8.834, 1.705, 19.503], [8.685, 6.798, 23.721], [3.389, 7.153, 19.731], [6.852, 5.32, 19.387], [10.434, 4.035, 21.962], [5.183, 8.17, 22.252], [1.685, 2.921, 22.25], [10.434, 5.507, 23.35], [2.224, 5.592, 19.21], [6.622, 1.697, 19.345], [5.191, 2.939, 20.173], [5.182, 2.92, 22.254], [6.932, 1.512, 21.77], [6.53, 0.988, 17.418], [6.061, 8.101, 14.361], [6.643, 0.243, 14.862], [5.609, 3.855, 13.92], [7.503, 9.317, 13.406], [1.625, 9.47, 11.937], [4.437, 5.174, 15.062], [0.338, 5.982, 13.224], [0.167, 8.279, 13.02], [4.066, 9.713, 10.743], [4.53, 0.492, 19.103], [7.872, 4.082, 16.581], [7.233, 10.18, 19.503], [2.533, 5.999, 14.165], [10.334, 0.374, 15.706], [8.537, 7.487, 13.116], [1.86, 7.791, 16.755], [1.597, 1.374, 14.608], [4.694, 9.614, 15.404], [1.396, 1.928, 17.376]]}, "notes_on_the_results": {"known_limit": "Where our DFT code holds a lanthanide's 4f shell in the core, it uses pslibrary's PAW files with an added f projector. That projector was set by agreement with VASP, so a repeat in VASP isn't wholly independent. "}, "run_times": ["melt and quench of 2 cells with the learned potential PET-MAD, 64 runs (164 atoms): 1,967 to 5,433 s each on 4 vCPUs (AMD EPYC, Intel Xeon).", "r²SCAN relaxation in our DFT code, 128 runs (164 atoms): 155 to 978 s each on 16 vCPUs (AMD EPYC, Intel Xeon).", "HSE06 single point in our DFT code, 4 runs (164 atoms): 608 to 1,750 s each on 16 vCPUs (AMD EPYC, Intel Xeon)."]}